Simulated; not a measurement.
{"formula": "La2NiSb2", "space_group": "P6_3/mmc", "property": "Mössbauer parameters", "of": {"nucleus": "121Sb"}, "method": {"name": "r²SCAN+rVV10", "program": "dft", "known_error": "In our tests its isomer shifts missed 16 measured ones by 0.5 mm/s on average, and its quadrupole couplings missed 83 measured ones of various elements, three of them Sb's, by 10% in the median."}, "notes": ["The parameters are for atoms at rest. Velocities are for the γ ray of 37.13 keV. The coupling is eQVzz, for the ground level's tabulated quadrupole moment Q of −543 mb (Stone, IAEA, INDC(NDS)-0833, 2021). A site's number counts its element's sites in the structure's order.", "The isomer shift is against InSb, from the density at the nucleus by a straight line that is fitted to the measured shifts of 16 sites. In our tests that line put InSb itself at +0.47 mm/s, and not at zero. How well it ranks similar crystals hasn't been tested.", "Spin–orbit coupling is left out, which can move the gradients at and beside Sb. In our tests it moved some heavy elements' by next to nothing, and Bi's in Bi₂Se₃ by over half."], "structure": {"cell": {"a": 4.477, "c": 16.012}, "sites": [["La", "4f", "1/3", "2/3", 0.6211], ["Ni", "2b", 0, 0, 0.25], ["Sb", "2a", 0, 0, 0], ["Sb", "2c", "1/3", "2/3", 0.25]], "relaxed_in": "r²SCAN+rVV10", "starting_structure": "a calculated one from the Alexandria database"}, "values": {"sites": {"Sb1": {"isomer_shift_mm_per_s": 1.0, "quadrupole_coupling_mm_per_s": -1.38, "Vzz_1e21_V_per_m2": 3.15, "asymmetry": 0, "Vzz_axis": "along c"}, "Sb2": {"isomer_shift_mm_per_s": 2.1, "quadrupole_coupling_mm_per_s": 3.8, "Vzz_1e21_V_per_m2": -8.67, "asymmetry": 0, "Vzz_axis": "along c"}}, "mean_isomer_shift_mm_per_s": 1.55}, "ground_state": {"method": "r²SCAN+rVV10", "program": "dft", "energy_above_hull_meV_per_atom": 45, "magnetic_order": "none"}, "notes_on_the_results": {"notes": ["By Löwdin's projections, Sb1's valence shell holds 1.53 s and 3.89 p electrons, of which the p orbital along the axis of Vzz holds 1.28 electrons, and the two across it 1.30 each on average; Sb2's valence shell holds 1.51 s and 3.90 p electrons, of which the p orbital along the axis of Vzz holds 1.37 electrons, and the two across it 1.27 each on average. These counts move charge from anions to cations, so they compare only between sites with like neighbours, and to about 0.03 electron. In our tests an imbalance of under 0.2 electron followed the gradient poorly. In a few test crystals an s electron was worth about −19 mm/s of shift, and a p electron +1."]}, "run_times": {"this_property": ["r²SCAN+rVV10 single point with electric field gradients, 2 runs (10 atoms): 16 s (784 k-points) and 22 s (1,620 k-points) on 16 vCPUs (AMD EPYC).", "r²SCAN+rVV10 single point (10 atoms, 363 k-points): 34 s on 4 vCPUs (AMD EPYC).", "Together these used 12 vCPU-minutes."]}}